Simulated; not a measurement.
{"material": "Ag(111) on B-ended NbB₂(0001) (aluminium diboride structure)", "family": "metal films on borides", "design": {"metal": "Ag(111)", "substrate": "NbB2(0001):B"}, "interface": "Ag(111) on B-ended NbB₂(0001) (aluminium diboride structure)", "metal_structure": "fcc", "model": "A clean film on a clean face, at 0 K. It is strained to a common cell with at least six of its atoms to a layer, and never to a smaller one or a multiple of that, even where the two lattices match, so it usually meets the face at many different sites. The work of adhesion is the work to part them, or twice the metal's surface energy if that is less. The contact angle follows from it by the Young–Dupré equation.", "method": "r²SCAN+rVV10 with PAW at 450 eV, in the DFT code. The learned potential PET-MAD searched for the face's reconstruction and the film's placing, and DFT relaxed the lowest that it found, with the ceramic's lower half held and the film's outer layers rigid. There is no dipole correction. Each material's crystal and surface energy, and an insulator's band edges, were calculated once beforehand, and aren't among this design's timed runs.", "check_against_measurements": {"summary": "The work of adhesion was compared with published wetting, mostly read at second hand (Samsonov 1973, Passerone 2006 and 2007, and others). Nearly all is of liquid drops, whose works were divided by 0.78, the median ratio of the liquids' measured tensions to the calculated surface energies. On 18 pairs, changes were 1.21 J/m² off, against 1.36 for predicting none. All 18 were calculated to wet fully, though 13 were measured at over 90°, perhaps on oxidised faces. Each value is then twice the metal's surface energy, whatever the substrate. With one disputed pair, Cu on TiB₂, the method is no better than predicting no change. The height is unchecked. Those pairs are all on TiB₂, ZrB₂ and HfB₂, so the other borides are unchecked, as are films of Sb, Bi and compounds.", "properties": {"work of adhesion": {"bar": "missed, with an error in a change of 1.21 J/m² where at most 0.45 was allowed, and 55% of signs right where 80% were needed", "least_change_taken_as_resolved": "1.3 J/m²"}}}, "work_of_adhesion_J_per_m2": 2.36, "work_to_part_J_per_m2": 2.36, "work_to_part_before_sides_relax_J_per_m2": 2.38, "work_to_part_by_PET_MAD_J_per_m2": 1.6, "contact_angle_degrees": 25, "metal_surface_energy_J_per_m2": 1.24, "ceramic_surface_energy_mean_of_both_faces_J_per_m2": 3.32, "first_layer_above_highest_ceramic_atom_angstrom": 2.23, "first_layer_to_nearest_ceramic_atom": {"Ag–B": {"least_angstrom": 2.34, "mean_angstrom": 2.45}, "Ag–Nb": {"least_angstrom": 3.8, "mean_angstrom": 4.09}}, "area_angstrom2": 83.2, "film_principal_strains": [0.035, -0.0685], "angle_as_laid_between_film_shortest_in_plane_bond_and_face_shortest_repeat_degrees": 27.5, "k_mesh": [5, 2, 1], "structure_relaxed_by_PET_MAD": {"cell_angstrom": [[4.65, 2.684, 0.0], [-7.749, 13.422, 0.0], [0.0, 0.0, 28.534]], "elements": ["B", "B", "B", "B", "B", "B", "B", "B", "B", "B", "B", "B", "B", "B", "B", "B", "B", "B", "B", "B", "Nb", "Nb", "Nb", "Nb", "Nb", "Nb", "Nb", "Nb", "Nb", "Nb", "B", "B", "B", "B", "B", "B", "B", "B", "B", "B", "B", "B", "B", "B", "B", "B", "B", "B", "B", "B", "Nb", "Nb", "Nb", "Nb", "Nb", "Nb", "Nb", "Nb", "Nb", "Nb", "B", "B", "B", "B", "B", "B", "B", "B", "B", "B", "B", "B", "B", "B", "B", "B", "B", "B", "B", "B", "Nb", "Nb", "Nb", "Nb", "Nb", "Nb", "Nb", "Nb", "Nb", "Nb", "Ag", "Ag", "Ag", "Ag", "Ag", "Ag", "Ag", "Ag", "Ag", "Ag", "Ag", "Ag", "Ag", "Ag", "Ag", "Ag", "Ag", "Ag", "Ag", "Ag", "Ag", "Ag", "Ag", "Ag", "Ag", "Ag", "Ag", "Ag", "Ag", "Ag", "Ag", "Ag", "Ag", "Ag", "Ag", "Ag", "Ag", "Ag", "Ag", "Ag", "Ag", "Ag", "Ag", "Ag", "Ag", "Ag", "Ag", "Ag"], "positions_angstrom": [[-1.548, 11.635, 13.632], [-4.65, 11.622, 13.677], [0.002, 8.952, 13.674], [-3.111, 8.956, 13.677], [1.538, 6.274, 13.671], [-1.548, 6.261, 13.645], [3.101, 3.565, 13.672], [0.006, 3.584, 13.671], [-3.098, 14.319, 13.672], [1.548, 0.899, 13.643], [-4.653, 9.843, 13.629], [-3.092, 12.523, 13.678], [-3.105, 7.159, 13.676], [-1.553, 9.856, 13.677], [-1.554, 4.489, 13.67], [0.001, 7.156, 13.642], [0.01, 1.782, 13.671], [1.54, 4.471, 13.673], [-6.204, 12.527, 13.674], [3.096, 1.794, 13.64], [-6.199, 10.738, 12.012], [-4.651, 13.427, 12.017], [-4.651, 8.056, 12.013], [-3.101, 10.74, 12.004], [-3.102, 5.374, 12.007], [-1.549, 8.052, 12.018], [-1.55, 2.686, 12.03], [0.0, 5.369, 12.013], [0.0, -0.001, 12.006], [1.548, 2.688, 12.013], [-1.55, 11.634, 10.336], [-4.652, 11.634, 10.338], [-0.002, 8.948, 10.338], [-3.101, 8.948, 10.339], [1.551, 6.263, 10.34], [-1.551, 6.266, 10.338], [3.098, 3.583, 10.34], [-0.003, 3.579, 10.339], [-3.102, 14.317, 10.338], [1.55, 0.896, 10.338], [-4.652, 9.843, 10.336], [-3.101, 12.529, 10.338], [-3.1, 7.159, 10.338], [-1.55, 9.842, 10.339], [-1.551, 4.472, 10.34], [-0.002, 7.159, 10.338], [-0.003, 1.792, 10.34], [1.55, 4.476, 10.339], [-6.2, 12.528, 10.338], [3.098, 1.788, 10.337], [-6.199, 10.738, 8.665], [-4.65, 13.422, 8.665], [-4.65, 8.053, 8.665], [-3.1, 10.738, 8.665], [-3.1, 5.369, 8.665], [-1.55, 8.053, 8.665], [-1.55, 2.684, 8.665], [0.0, 5.369, 8.665], [0.0, 0.0, 8.665], [1.55, 2.684, 8.665], [-1.55, 11.632, 6.991], [-4.65, 11.632, 6.991], [-0.0, 8.948, 6.991], [-3.1, 8.948, 6.991], [1.549, 6.264, 6.991], [-1.55, 6.264, 6.991], [3.099, 3.579, 6.991], [-0.0, 3.579, 6.991], [-3.1, 14.317, 6.991], [1.549, 0.895, 6.991], [-4.649, 9.843, 6.991], [-3.099, 12.528, 6.991], [-3.099, 7.159, 6.991], [-1.549, 9.843, 6.991], [-1.549, 4.474, 6.991], [0.001, 7.159, 6.991], [0.001, 1.79, 6.991], [1.55, 4.474, 6.991], [-6.199, 12.528, 6.991], [3.1, 1.79, 6.991], [-6.199, 10.738, 5.5], [-4.649, 13.422, 5.5], [-4.65, 8.054, 5.5], [-3.1, 10.738, 5.5], [-3.1, 5.369, 5.5], [-1.55, 8.054, 5.5], [-1.55, 2.685, 5.5], [0.0, 5.369, 5.5], [0.0, 0.0, 5.5], [1.55, 2.685, 5.5], [-4.659, 18.77, 15.738], [-2.335, 20.114, 15.931], [-4.776, 21.674, 15.896], [-7.217, 23.202, 15.913], [-2.458, 23.013, 15.896], [-4.945, 24.635, 15.792], [-7.379, 26.149, 15.911], [-9.851, 27.762, 15.896], [-5.033, 27.505, 15.909], [-7.476, 29.017, 15.809], [-2.202, 17.221, 15.897], [0.112, 18.555, 15.899], [-3.871, 17.408, 18.24], [-1.538, 18.735, 18.308], [-3.998, 20.3, 18.266], [-6.441, 21.858, 18.305], [-1.669, 21.645, 18.267], [-4.132, 23.229, 18.234], [-6.578, 24.774, 18.268], [-9.035, 26.352, 18.283], [-4.253, 26.117, 18.266], [-6.707, 27.689, 18.27], [-9.16, 29.254, 18.261], [-6.841, 30.591, 18.262], [-3.066, 16.008, 20.682], [-0.741, 17.35, 20.682], [-3.195, 18.916, 20.682], [-5.649, 20.482, 20.682], [-0.87, 20.258, 20.682], [-3.324, 21.824, 20.682], [-5.778, 23.39, 20.682], [-8.232, 24.956, 20.682], [-3.453, 24.732, 20.682], [-5.907, 26.298, 20.682], [-8.361, 27.864, 20.682], [-6.036, 29.206, 20.682], [-4.788, 18.99, 23.034], [-2.463, 20.333, 23.034], [-4.917, 21.898, 23.034], [-7.371, 23.464, 23.034], [-2.592, 23.241, 23.034], [-5.046, 24.807, 23.034], [-7.5, 26.373, 23.034], [-9.954, 27.938, 23.034], [-5.175, 27.715, 23.034], [-7.629, 29.281, 23.034], [-2.334, 17.424, 23.034], [-0.009, 18.767, 23.034]]}, "structure_relaxed_by_DFT": {"cell_angstrom": [[4.65, 2.684, 0.0], [-7.749, 13.422, 0.0], [0.0, 0.0, 28.534]], "elements": ["B", "B", "B", "B", "B", "B", "B", "B", "B", "B", "B", "B", "B", "B", "B", "B", "B", "B", "B", "B", "Nb", "Nb", "Nb", "Nb", "Nb", "Nb", "Nb", "Nb", "Nb", "Nb", "B", "B", "B", "B", "B", "B", "B", "B", "B", "B", "B", "B", "B", "B", "B", "B", "B", "B", "B", "B", "Nb", "Nb", "Nb", "Nb", "Nb", "Nb", "Nb", "Nb", "Nb", "Nb", "B", "B", "B", "B", "B", "B", "B", "B", "B", "B", "B", "B", "B", "B", "B", "B", "B", "B", "B", "B", "Nb", "Nb", "Nb", "Nb", "Nb", "Nb", "Nb", "Nb", "Nb", "Nb", "Ag", "Ag", "Ag", "Ag", "Ag", "Ag", "Ag", "Ag", "Ag", "Ag", "Ag", "Ag", "Ag", "Ag", "Ag", "Ag", "Ag", "Ag", "Ag", "Ag", "Ag", "Ag", "Ag", "Ag", "Ag", "Ag", "Ag", "Ag", "Ag", "Ag", "Ag", "Ag", "Ag", "Ag", "Ag", "Ag", "Ag", "Ag", "Ag", "Ag", "Ag", "Ag", "Ag", "Ag", "Ag", "Ag", "Ag", "Ag"], "positions_angstrom": [[-1.55, 11.633, 13.615], [-4.648, 11.624, 13.66], [0.005, 8.952, 13.65], [-3.107, 8.954, 13.658], [1.538, 6.272, 13.655], [-1.549, 6.257, 13.628], [3.101, 3.565, 13.655], [0.009, 3.584, 13.647], [-3.095, 14.319, 13.648], [1.544, 0.899, 13.628], [-4.649, 9.844, 13.613], [-3.094, 12.522, 13.661], [-3.106, 7.156, 13.653], [-1.552, 9.852, 13.659], [-1.551, 4.488, 13.654], [0.006, 7.155, 13.626], [0.012, 1.782, 13.654], [1.541, 4.469, 13.65], [-6.204, 12.524, 13.651], [3.099, 1.796, 13.626], [-6.198, 10.735, 11.981], [-4.652, 13.427, 11.993], [-4.651, 8.056, 11.981], [-3.1, 10.738, 11.97], [-3.102, 5.372, 11.971], [-1.547, 8.049, 11.993], [-1.55, 2.685, 12.002], [0.001, 5.367, 11.975], [0.002, -0.004, 11.972], [1.548, 2.687, 11.975], [-1.55, 11.632, 10.327], [-4.649, 11.633, 10.332], [-0.0, 8.947, 10.331], [-3.099, 8.948, 10.332], [1.552, 6.263, 10.333], [-1.55, 6.264, 10.33], [3.1, 3.581, 10.333], [-0.001, 3.578, 10.331], [-3.1, 14.317, 10.331], [1.55, 0.895, 10.33], [-4.649, 9.843, 10.327], [-3.1, 12.528, 10.332], [-3.099, 7.158, 10.331], [-1.55, 9.842, 10.332], [-1.55, 4.472, 10.333], [-0.0, 7.159, 10.33], [-0.002, 1.79, 10.333], [1.551, 4.475, 10.331], [-6.199, 12.528, 10.331], [3.1, 1.789, 10.33], [-6.199, 10.738, 8.665], [-4.65, 13.422, 8.665], [-4.65, 8.053, 8.665], [-3.1, 10.738, 8.665], [-3.1, 5.369, 8.665], [-1.55, 8.053, 8.665], [-1.55, 2.684, 8.665], [0.0, 5.369, 8.665], [0.0, 0.0, 8.665], [1.55, 2.684, 8.665], [-1.55, 11.632, 6.991], [-4.65, 11.632, 6.991], [-0.0, 8.948, 6.991], [-3.1, 8.948, 6.991], [1.549, 6.264, 6.991], [-1.55, 6.264, 6.991], [3.099, 3.579, 6.991], [-0.0, 3.579, 6.991], [-3.1, 14.317, 6.991], [1.549, 0.895, 6.991], [-4.649, 9.843, 6.991], [-3.099, 12.528, 6.991], [-3.099, 7.159, 6.991], [-1.549, 9.843, 6.991], [-1.549, 4.474, 6.991], [0.001, 7.159, 6.991], [0.001, 1.79, 6.991], [1.55, 4.474, 6.991], [-6.199, 12.528, 6.991], [3.1, 1.79, 6.991], [-6.199, 10.738, 5.5], [-4.649, 13.422, 5.5], [-4.65, 8.054, 5.5], [-3.1, 10.738, 5.5], [-3.1, 5.369, 5.5], [-1.55, 8.054, 5.5], [-1.55, 2.685, 5.5], [0.0, 5.369, 5.5], [0.0, 0.0, 5.5], [1.55, 2.685, 5.5], [-4.668, 18.777, 15.799], [-2.341, 20.118, 15.927], [-4.785, 21.685, 15.906], [-7.225, 23.208, 15.904], [-2.47, 23.022, 15.907], [-4.955, 24.644, 15.832], [-7.387, 26.155, 15.918], [-9.857, 27.766, 15.893], [-5.04, 27.51, 15.916], [-7.48, 29.017, 15.846], [-2.206, 17.221, 15.907], [0.107, 18.556, 15.908], [-3.871, 17.404, 18.243], [-1.541, 18.738, 18.282], [-3.999, 20.304, 18.259], [-6.446, 21.865, 18.281], [-1.672, 21.647, 18.26], [-4.13, 23.223, 18.237], [-6.58, 24.776, 18.26], [-9.037, 26.352, 18.264], [-4.255, 26.12, 18.259], [-6.707, 27.686, 18.268], [-9.163, 29.255, 18.255], [-6.842, 30.595, 18.255], [-3.062, 16.002, 20.648], [-0.737, 17.344, 20.648], [-3.191, 18.91, 20.648], [-5.645, 20.476, 20.648], [-0.866, 20.252, 20.648], [-3.32, 21.818, 20.648], [-5.774, 23.384, 20.648], [-8.228, 24.95, 20.648], [-3.449, 24.726, 20.648], [-5.903, 26.292, 20.648], [-8.357, 27.858, 20.648], [-6.032, 29.2, 20.648], [-4.784, 18.984, 23.0], [-2.459, 20.327, 23.0], [-4.913, 21.893, 23.0], [-7.367, 23.458, 23.0], [-2.588, 23.235, 23.0], [-5.042, 24.801, 23.0], [-7.496, 26.367, 23.0], [-9.95, 27.933, 23.0], [-5.171, 27.709, 23.0], [-7.625, 29.275, 23.0], [-2.33, 17.419, 23.0], [-0.005, 18.761, 23.0]]}, "run_times": ["search of a film's placings with PET-MAD (138 atoms): 44 s on 16 vCPUs (AMD EPYC).", "r²SCAN+rVV10 relaxation of a slab, 5 runs (48 to 138 atoms): 66 to 477 s each on 16 vCPUs (AMD EPYC)."]}